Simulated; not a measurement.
{"formula": "Bi2GeSe4", "space_group": "R-3m", "property": "Seebeck coefficient against doping and temperature", "of": {"carriers": "electrons"}, "method": {"name": "Boltzmann equation at a constant relaxation time, on HSE06's bands with spin–orbit coupling, as our own script fitted them to its levels and r²SCAN's", "program": "The DFT code and BoltzTraP2 26.3.1", "known_error": "In our tests on 16 doped crystals with gaps under 1 eV in r²SCAN, it missed 66 measured coefficients by 20 μV/K in the median, and nine in ten by under 70. Our checks add no k-points between the lines that a note describes, so a value can occasionally be off by several times what they show, above all where many bands cross near an edge, as in a supercell."}, "notes": ["Each mass is that of one parabolic band with as many electrons and the same conductivity or Seebeck coefficient. Those are of the electrons alone, and count the undoped crystal's own among them.", "The values without an axis are for grains of all orientations side by side.", "While one sign of carrier conducts, the coefficient depends on how the relaxation time changes with energy, and not on its length. The second set of values has scattering in proportion to the density of states, which in doped crystals missed measurements by more, nearly always falling short, and sometimes had the wrong sign.", "Doping only moves the Fermi level in the static crystal's bands, which is crude at 10²¹ per cm³. Phonon drag and polarons are left out, and whether the crystal can be so doped or so heated isn't calculated.", "The remaining notes are on the crystal's structure and ground state.", "The ground state's two gaps alone don't show whether spin–orbit coupling has inverted the bands.", "Without spin–orbit coupling, the gap in r²SCAN+rVV10 of a compound of Pb, Bi or Po can be far wider than the real one, as it is in PbTe and Bi₂Te₃.", "With spin–orbit coupling a gap in r²SCAN+rVV10 is usually too narrow, unless the bands are inverted, so it needn't be nearer the real one than the gap without."], "caution": "Some of these results are doubtful; see the notes after them.", "structure": {"cell": {"a": 4.092, "c": 39.115}, "sites": [["Bi", "6c", 0, 0, 0.4237], ["Ge", "3a", 0, 0, 0], ["Se", "6c", 0, 0, 0.1307], ["Se", "6c", 0, 0, 0.2935]], "relaxed_in": "r²SCAN+rVV10", "starting_structure": "a calculated one from the Alexandria database"}, "values": {"net_doping_per_cm3": [1e+18, 1e+19, 1e+20, 1e+21], "seebeck_coefficient_microvolt_per_K": {"300 K": [-272, -115, -46, null], "600 K": [-276, -206, -88, null], "900 K": [-20, -195, -134, null]}, "seebeck_coefficient_with_scattering_by_density_of_states_microvolt_per_K": {"300 K": [-206, -51, 7, null], "600 K": [-252, -117, -6, null], "900 K": [-159, -150, -34, null]}, "seebeck_coefficient_by_axis_microvolt_per_K": {"a": {"300 K": [-273, -117, -48, null], "600 K": [-290, -210, -91, null], "900 K": [-66, -211, -134, null]}, "c": {"300 K": [-262, -100, 9, null], "600 K": [-148, -165, -37, null], "900 K": [289, -13, -126, null]}}, "conductivity_over_relaxation_time_1e18_per_ohm_m_s": {"300 K": [0.16, 1.4, 7.0, null], "600 K": [0.15, 1.1, 6.4, null], "900 K": [0.61, 1.0, 5.9, null]}, "conductivity_over_relaxation_time_by_axis_1e18_per_ohm_m_s": {"a": {"300 K": [0.22, 1.9, 10, null], "600 K": [0.21, 1.5, 9.2, null], "900 K": [0.8, 1.4, 8.4, null]}, "c": {"300 K": [0.051, 0.4, 0.9, null], "600 K": [0.045, 0.26, 0.88, null], "900 K": [0.24, 0.25, 0.87, null]}}, "undoped_seebeck_coefficient_microvolt_per_K": {"300 K": -103, "600 K": -23, "900 K": 21}, "undoped_seebeck_coefficient_with_scattering_by_density_of_states_microvolt_per_K": {"300 K": -221, "600 K": -185, "900 K": -152}, "undoped_seebeck_coefficient_by_axis_microvolt_per_K": {"a": {"300 K": -116, "600 K": -59, "900 K": -29}, "c": {"300 K": -3, "600 K": 225, "900 K": 326}}, "undoped_conductivity_over_relaxation_time_1e18_per_ohm_m_s": {"300 K": 0.0011, "600 K": 0.092, "900 K": 0.6}, "undoped_conductivity_over_relaxation_time_by_axis_1e18_per_ohm_m_s": {"a": {"300 K": 0.0015, "600 K": 0.12, "900 K": 0.77}, "c": {"300 K": 0.00039, "600 K": 0.035, "900 K": 0.25}}, "undoped_carriers_of_each_sign_per_cm3": {"300 K": 3900000000000000.0, "600 K": 4.6e+17, "900 K": 4.1e+18}, "fermi_level_above_the_conduction_band_bottom_eV": {"300 K": [-0.01, 0.08, 0.24, null], "600 K": [-0.09, 0.03, 0.22, null], "900 K": [-0.1, -0.03, 0.19, null]}, "conductivity_mass_in_electron_masses": {"300 K": [0.17, 0.21, 0.4, null], "600 K": [0.24, 0.26, 0.44, null], "900 K": [0.33, 0.34, 0.48, null]}, "seebeck_mass_in_electron_masses": {"300 K": [0.18, 0.2, 0.33, null], "600 K": [0.22, 0.24, 0.33, null], "900 K": [0.28, 0.29, 0.38, null]}, "highest_power_factor_over_relaxation_time_1e10_W_per_m_K2_s": {"300 K": 1.8, "600 K": 8.1, "900 K": 24}, "doping_at_that_power_factor_per_cm3": {"300 K": 8e+18, "600 K": 5e+20, "900 K": 6e+20}, "seebeck_coefficient_at_that_power_factor_microvolt_per_K": {"300 K": -127, "600 K": -63, "900 K": -103}, "with_a_coefficient_of_at_least_100_microvolt_per_K": {"highest_power_factor_over_relaxation_time_1e10_W_per_m_K2_s": {"600 K": 5.4}, "doping_at_that_power_factor_per_cm3": {"600 K": 4e+19}, "seebeck_coefficient_at_that_power_factor_microvolt_per_K": {"600 K": -127}}, "gap_of_these_bands_eV": 0.33}, "ground_state": {"method": "r²SCAN+rVV10", "program": "dft", "energy_above_hull_meV_per_atom": 27, "magnetic_order": "none"}, "notes_on_the_results": {"notes": ["The bands are r²SCAN's, corrected by a fit to HSE06's own levels at 46 k-points. Near the edges the fit misses a point that is left out of it by about 2 meV, on average.", "The bands have a gap of 0.33 eV, against a gap of 0.21 eV in r²SCAN with spin–orbit coupling. HSE06 was made self-consistent on a thin k-mesh, which can widen a narrow gap by about 0.05 eV.", "The sums count the calculated bands' states within 1.2 eV of the band edges, with BoltzTraP2's limit on the Fermi function's argument (fd._FD_XMAX) set to 60. For the second set, our script finds the mean squared velocity at each energy in bins of 0.005 meV, on up to eight randomly shifted k-meshes.", "BoltzTraP2 interpolated the bands from 2,162 k-points that symmetry leaves distinct, and misses further points near the edges by about 1 meV. The crystal's lattice planes lie up to 13.0 Å apart, so each k-point near a band edge was put on a line of 16 across the zone, at right angles to those planes. As a check, the sums were repeated with lines of half as many, and with a Fourier series that is smoother from one line to the next, each time with other random shifts. That changes the given tables of Seebeck coefficients and conductivities by 1% or less, with a coefficient's size taken as at least 86 μV/K and at most 500.", "The undoped crystal's own electrons and holes change the coefficient by 10 μV/K or more up to 10¹⁸ per cm³ at 600 K and up to 10¹⁹ at 900 K, and the second set's often at heavier doping and lower temperature too. Those values hang on the gap, and on giving electrons and holes the same relaxation time.", "The undoped values hang on the gap, and the coefficient above all on the assumption that electrons and holes have the same relaxation time. At 900 K the two sets disagree even in its sign, so the bands alone don't settle it. At 300 K they hold only for a perfect crystal, since a real one's defects can outnumber so few carriers.", "A null Seebeck coefficient at one doping is where the Fermi level would lie over 0.5 eV beyond the gap, which wasn't calculated.", "The highest power factor is sought among the dopings of 10¹⁷ to 10²¹ per cm³ that give the coefficient the carriers' own sign, and leave the Fermi level within 0.5 eV of the gap. At 600 and 900 K it is still rising at one of those limits. At 600 K its coefficient is under 100 μV/K in size, so the carriers' own conduction of heat would leave a poor thermoelectric."]}, "run_times": {"this_property": ["r²SCAN single point, 2 runs (7 atoms): 9 s (64 k-points) and 13 s (256 k-points) on 4 vCPUs (AMD EPYC).", "r²SCAN single point with band energies, 2 runs (7 atoms, 64 k-points): 7 s (bands at 3 k-points) and 14 s (bands at 49 k-points) on 4 vCPUs (AMD EPYC).", "r²SCAN+SOC single point with band energies, 19 runs (7 atoms, 64 k-points): from 11 s (bands at 30 k-points) to 65 s (bands at 127 k-points) on 16 vCPUs, summing to 13 min.", "r²SCAN+SOC single point with band energies, 2 runs (7 atoms, 64 k-points): 16 s (bands at 4 k-points) and 23 s (bands at 12 k-points) on 4 vCPUs (AMD EPYC).", "Gaussian-process model of a hybrid's correction to the bands, 3 runs: 1 s each on 4 vCPUs (Intel Xeon), summing to 3 s.", "HSE06+SOC single point with band energies, 2 runs (7 atoms, 16 k-points, light settings): 1.9 min (bands at 19 k-points) and 2.5 min (bands at 23 k-points) on 16 vCPUs (AMD EPYC).", "BoltzTraP2, band interpolation and Boltzmann transport, 3 runs (7 atoms, 5 bands): from 53 s (1,090 irreducible k-points) to 91 s (2,162 irreducible k-points) on 4 vCPUs (AMD EPYC), summing to 3.7 min.", "Together these used 4.9 vCPU-hours."]}}